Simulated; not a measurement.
{"formula": "CaCu2Au10", "space_group": "Fmmm", "property": "optical response and colour of a metal", "method": {"name": "r²SCAN", "program": "dft", "known_error": "In our tests on 21 metals, its reflectance near 633 nm missed the measured one by 4 percentage points in the median, but by 19 to 28 in copper, TiN and AuAl₂, and in an earlier test by 38 in VN."}, "notes": ["The spectrum is that of independent particles, without local fields or spin–orbit coupling. The free electrons' damping isn't calculated, but taken as 0.1 eV. The transitions between bands are smeared by 0.1 eV, and their lifetimes, which would smooth peaks and dips, are left out.", "A reflectance is a flat surface's at normal incidence, and the colour is that of its mirror reflection in daylight. They and ε are means over polarisations. The film is free-standing and has that mean ε, and the sunlight is AM1.5G. The sphere is far smaller than the wavelength, and a value for a range is a mean over photon energy.", "r²SCAN puts the filled d bands of Au too high, so any transitions from them begin too low, in a true metal by some tenths of an eV.", "The lowest plasmon is taken as the first energy at which ε₁ rises through zero with an ε₂ under 2, or under 5 if that zero is sharp."], "values": {"unscreened_plasma_energy_of_free_electrons_eV": 5.45, "least_unscreened_plasma_energy_over_polarisations_eV": 5.3, "polarisation_of_plasmon_and_onset": "none, as they are those of the mean ε", "lowest_plasmon_eV": null, "interband_onset_eV": null, "reflectance_percent": {"450 nm": 50, "550 nm": 59, "633 nm": 70, "650 nm": 73}, "permittivity_at_633_nm": {"ε1": -10, "ε2": 8.8}, "interband_ε2": {"0.5 eV": 96, "0.75 eV": 60, "1 eV": 41, "1.25 eV": 26, "1.5 eV": 15, "2 eV": 8.5, "3 eV": 8.4, "5 eV": 5.0}, "plasmonic_quality_−ε1/ε2_at_633_nm": 1.2, "colour_CIELAB": {"L*": 82, "a*": 4, "b*": 10, "C*": 11}, "sunlight_absorbed_by_an_opaque_piece_percent": 28, "daylight_through_a_10_nm_film_percent": 40, "width_of_hyperbolic_range_eV": 0.0, "absorption_of_a_small_sphere_in_water_um2_per_um3": {"400 to 700 nm": 26, "700 to 1350 nm": 3.0}, "mean_interband_ε2_from_800_to_2500_nm": 43}, "structure": {"cell": {"a": 5.399, "b": 12.892, "c": 13.441}, "sites": [["Ca", "4a", 0, 0, 0], ["Cu", "8e", 0.25, 0.25, 0], ["Au", "8d", 0.25, 0, 0.25], ["Au", "16m", 0, 0.1114, 0.397], ["Au", "16m", 0, 0.1782, 0.1621]], "relaxed_in": "r²SCAN", "starting_structure": "a calculated one from the Alexandria database"}, "ground_state": {"method": "r²SCAN", "program": "dft", "energy_above_hull_meV_per_atom": 17, "magnetic_order": "none"}, "notes_on_the_results": {"notes": ["The free electrons' plasma energy is 5.45 eV (5.3 along a, 5.7 along b and 5.3 along c). The mean ε₁ first rises through zero at 6.44 eV, but with an ε₂ of 3.2 that is too damped to count as a plasmon. With such a loss a zero counts only if its width is under a fifth of its energy, and this one's width is more than that energy. The mean ε has no plasmon up to 22 eV.", "The mean ε₂ of the transitions between bands is already over 1 at 0.3 eV, the lowest energy that is looked at, so no onset is given.", "At 633 nm, depending on the polarisation, it reflects 67% along a, 73% along b and 72% along c, a contrast of 6 points.", "The absorption of a small sphere of it in water has no strong, clear peak between 0.5 and 5 eV, but rises to 90 μm² per μm³ by 5 eV. The sphere's plasmon needs ε₁ near −3.5 and a small ε₂.", "From 6.22 eV to 6.96 eV, ε₁ is negative for one polarisation and positive for another. But to count as hyperbolic it has to be larger in size than ε₂ in both, and no such range is 0.05 eV wide. Within that stretch it comes nearest at 6.35 eV, where ε is −0.28 + 3.2i along a, 0.29 + 3.0i along b and −0.28 + 3.5i along c."]}, "run_times": {"this_property": ["r²SCAN single point with independent-particle optics (13 atoms, 256 k-points, 128-point k-mesh for the optics, 194 bands, k·p interpolation between the k-points): 6.5 min on 4 vCPUs (Intel Xeon)."]}}